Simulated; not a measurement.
{"formula": "Fr4P2S6", "space_group": "C2/m", "property": "electric field gradients and quadrupole couplings", "method": {"name": "r²SCAN+rVV10", "program": "dft", "known_error": "In our tests on 74 crystals, 83 quadrupole couplings of various elements lay typically 10% from the measured ones, and within 25% four times in five, though small ones can be far off."}, "notes": ["The gradients are for atoms at rest. Vzz is the tensor's principal value of largest size. A coupling is the size of eQVzz/h, for the isotope's tabulated quadrupole moment Q (Stone, IAEA, INDC(NDS)-0833, 2021). A site's number counts its element's sites in the structure's order.", "We haven't compared a gradient at Fr1 and Fr2 with measurement, so the known error doesn't cover it.", "The values leave out spin–orbit coupling.", "The remaining notes are on the crystal's structure and ground state.", "Nearly all the compounds of Fr from which the hull is built are copies of like elements' compounds, so a missing competing phase is likelier than usual.", "The gap in r²SCAN+rVV10 is typically 20 to 30% too narrow, by our tests."], "caution": "Some of these results are doubtful; see the notes after them.", "structure": {"cell": {"a": 8.474, "b": 13.127, "c": 8.591, "beta": 109.63}, "sites": [["Fr", "4g", 0, 0.1532, 0], ["Fr", "4h", 0, 0.2949, 0.5], ["P", "4i", 0.445, 0, 0.8575], ["S", "4i", 0.3554, 0, 0.2225], ["S", "8j", 0.1972, 0.3725, 0.2097]], "relaxed_in": "r²SCAN+rVV10", "starting_structure": "a guess, made by putting other elements into another crystal's structure, with its cell estimated from like compounds, by learned potentials and a fit to DFT's volumes"}, "values": {"sites": {"Fr1": {"Vzz_1e21_V_per_m2": 16.2, "asymmetry": 0.91}, "Fr2": {"Vzz_1e21_V_per_m2": 17.0, "asymmetry": 0.02}, "P": {"Vzz_1e21_V_per_m2": -0.39, "asymmetry": 0.67}, "S1": {"Vzz_1e21_V_per_m2": 19.0, "asymmetry": 0.08, "Vzz_axis": "towards a neighbouring P", "isotope": "33S", "quadrupole_coupling_size_MHz": 31.9, "highest_NQR_line_MHz": 15.9}, "S2": {"Vzz_1e21_V_per_m2": 19.0, "asymmetry": 0.12, "Vzz_axis": "towards a neighbouring P", "isotope": "33S", "quadrupole_coupling_size_MHz": 31.9, "highest_NQR_line_MHz": 16.0}}}, "ground_state": {"method": "r²SCAN+rVV10", "program": "dft", "energy_above_hull_meV_per_atom": 44, "magnetic_order": "none"}, "notes_on_the_results": {"notes": ["By Löwdin's projections, S1's p orbital along the axis of Vzz holds 1.22 electrons, and the two across it 1.82 each on average; S2's p orbital along the axis of Vzz holds 1.23 electrons, and the two across it 1.82 each on average. These counts move charge from anions to cations, so they compare only between sites with like neighbours, and to about 0.03 electron. In our tests such counts followed large changes of a gradient, but not always those of about 10%.", "Where the asymmetry is near 1, Vzz's sign and axis say little."]}, "run_times": {"this_property": ["r²SCAN+rVV10 single point with electric field gradients (12 atoms, 100 k-points): 23 s on 16 vCPUs (Intel Xeon).", "r²SCAN+rVV10 single point (12 atoms, 100 k-points): 24 s on 16 vCPUs (Intel Xeon).", "Together these used 13 vCPU-minutes."]}}